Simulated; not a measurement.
{"formula": "Zr2RhAl3", "space_group": "R-3m", "property": "electric field gradients and quadrupole couplings", "method": {"name": "r²SCAN", "program": "dft", "known_error": "In our tests on 74 crystals, 83 quadrupole couplings of various elements lay typically 10% from the measured ones, and within 25% four times in five, though small ones can be far off."}, "notes": ["The gradients are for atoms at rest. Vzz is the tensor's principal value of largest size. A coupling is the size of eQVzz/h, for the isotope's tabulated quadrupole moment Q (Stone, IAEA, INDC(NDS)-0833, 2021)."], "caution": "Some of these results are doubtful; see the notes after them.", "structure": {"cell": {"a": 5.302, "c": 12.621}, "sites": [["Zr", "6c", 0, 0, 0.372], ["Rh", "3a", 0, 0, 0], ["Al", "9d", 0.5, 0, 0.5]], "relaxed_in": "r²SCAN", "starting_structure": "a calculated one, made by putting other elements into a structure from the Materials Project or the Crystallography Open Database and relaxing it with the learned potential PET-OMat"}, "values": {"sites": {"Zr": {"Vzz_1e21_V_per_m2": -0.26, "asymmetry": 0.0, "isotope": "91Zr", "quadrupole_coupling_size_MHz": 1.11, "highest_NQR_line_MHz": 0.332}, "Rh": {"Vzz_1e21_V_per_m2": 4.81, "asymmetry": 0.0}, "Al": {"Vzz_1e21_V_per_m2": -1.57, "asymmetry": 0.37, "Vzz_axis": "at 32° to its shortest bond (to Rh)", "isotope": "27Al", "quadrupole_coupling_size_MHz": 5.55, "highest_NQR_line_MHz": 1.62}}}, "ground_state": {"method": "r²SCAN", "program": "dft", "energy_above_hull_meV_per_atom": 8, "magnetic_order": "none"}, "notes_on_the_results": {"notes": ["By Löwdin's projections, Al's p orbital along the axis of Vzz holds 0.92 electrons, and the two across it 0.76 each on average. These counts move charge from anions to cations, so they compare only between sites with like neighbours, and to about 0.03 electron. In our tests an imbalance of under 0.2 electron followed the gradient poorly.", "At Zr and Rh, a coarser mesh of k-points may change the gradient by up to a quarter, or by 0.04 × 10²¹ V/m² where it is small.", "The remaining notes are on the crystal's structure and ground state.", "The crystal lies 8 meV per atom above another structure of this formula, one from Alexandria in space group P6_3/mmc."]}, "run_times": {"this_property": ["r²SCAN single point with electric field gradients (6 atoms, 16×16×16 k-mesh): 8 s on 16 vCPUs (AMD EPYC).", "r²SCAN single point with electric field gradients (6 atoms, 12×12×12 k-mesh): 19 s on 4 vCPUs (AMD EPYC).", "r²SCAN single point (6 atoms, 1,024 k-points): 13 s on 4 vCPUs (AMD EPYC).", "Together these used 4.3 vCPU-minutes."]}}